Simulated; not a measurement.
{"material": "amorphous SiO₂/largely crystalline HfO₂ with an oxide layer of 75% Al and 25% Ba", "family": "dipole layers between amorphous silica and largely crystalline hafnia", "design": {"dopant": "Ba", "codopant": "Al", "share": 75}, "added_cations_1e14_per_cm2": {"Al": 5.44, "Ba": 1.81}, "method": "Learned potentials made this structure. NEP89 quenched the two films, and PET-MAD relaxed them, and then, with every mass set to 25 u, melted the middle of the stack at 5000 K, held it at 3200 K for 4.5 ps, cooled it to 1400 K in 9 ps and then to 100 K, and relaxed it. r²SCAN at 500 eV (PAW, Γ point, dipole correction) then relaxed it for up to 12 steps, towards 0.12 eV/Å. Atoms tagged 0 stayed where the potentials put them, and those tagged 2 moved as one body. The undoped stacks' and crystalline oxides' values were calculated beforehand in the DFT code, with the same PAW files. A threshold shift is the vacuum step of a blank, which is the same stack with a layer of HfO₂, less this stack's.", "check_against_measurements": "This method missed its check: for six elements, differences between mean shifts were 0.32 V off, where 0.25 was allowed and predicting no change gives 0.44. That supports a large change's direction, and not its size. The other quantities are unchecked. Measured with Al alone, in other stacks: +40 mV for each 10¹⁴/cm² (Suarez-Segovia et al., IEEE Electron Device Letters), and +0.12 V for 0.56 nm of its oxide (Zheng et al., IEEE Transactions on Electron Devices, 2022). No measured shift was compared for Ba.", "limits": "There is no silicon channel, gate metal or fixed charge, and the layer was put at the interface by hand. The potentials have no explicit long-range electrostatics. PET-MAD's energies favour large dipoles more than r²SCAN's do, so it probably exaggerates differences between layers. The slab's free faces can set its gap. The melt's height is fixed by an assumed volume for each oxide, which the added thickness mostly repeats.", "note": "This is one small glass. Its step scatters from glass to glass by 0.6 to 1.2 V, depending on the layer, so only the mean of many is a prediction. A state's shares are as the DFT code divides it among the atoms, and another division would give other shares.", "zero_of_the_shifts": "The blank only adds HfO₂ to HfO₂, which should shift nothing, yet its vacuum step lies 0.26 ± 0.05 V from that of the stack with no layer, for an unknown cause. So the zero of these shifts is unsure by about that much, and those from the blank were mostly more negative than the measured ones.", "threshold_shift_of_all_cells_V": {"mean": -0.43, "standard_error": 0.08, "cells": 127, "mean_from_the_stack_with_no_layer": -0.165}, "r2SCAN": {"vacuum_step_hafnia_less_silica_eV": -1.5, "slab_gap_eV": 4.125, "highest_filled_state_shares": {"O": 0.95, "Si": 0.0, "Hf": 0.03, "Ba": 0.0, "Al": 0.02}, "lowest_empty_state_shares": {"O": 0.38, "Si": 0.0, "Hf": 0.62, "Ba": 0.0, "Al": 0.0}, "threshold_shift_V": -0.16, "largest_force_left_eV_per_angstrom": 0.102, "dopants": {"Al": {"effective_coordination_number": 4.13, "oxygen_bond_angstrom": 1.792, "share_of_its_oxygens_on_Si": 0.35, "share_of_its_oxygens_on_Hf": 0.6}, "Ba": {"effective_coordination_number": 7.34, "oxygen_bond_angstrom": 2.816, "share_of_its_oxygens_on_Si": 0.5, "share_of_its_oxygens_on_Hf": 0.57}}, "Si_O_Si_bridges": 44, "oxygens_on_one_Si": 8, "O_O_bonds": 0}, "structure_from_the_learned_potentials": {"cell_angstrom": [10.5, 10.5, 29.0], "elements": "O O O O O O Si O O O O Si O Si O O O O O O Si Si O O O Si O O Si Si O O Si O O O Si Si O O O Si O Si O Si O O O O O Si Si Si O O Si Si O Si O Si O Si O O O Si O O O Si O Hf Hf O O Hf O Hf Hf O O Hf O O Hf O O O O O Hf Hf Hf O O O O O O Hf O Hf O O O Hf O Hf O Hf Hf Hf O O Hf O O O O O O Hf O O O O O O O O Hf O O O Hf Hf O O Hf Hf O O Ba Al O Ba O O Al Al Al Al O O O O O Al O O O", "tags": "0111001010010010101010111001010000101100101101000110011100100100110111011222112211222222211111112221222212221112211111212111122211211221212221111111111111111111111", "positions_angstrom": [[5.513, 0.102, 5.633], [10.075, 0.688, 10.096], [0.64, 5.85, 13.247], [5.454, 6.758, 12.703], [1.048, 9.253, 6.396], [4.401, 6.578, 8.521], [4.337, 3.681, 9.77], [0.268, 1.223, 5.592], [7.905, 0.587, 12.286], [9.171, 1.807, 7.578], [7.974, 6.078, 5.464], [4.537, 2.618, 12.595], [6.774, 4.021, 6.442], [9.333, 6.546, 8.205], [7.808, 2.788, 13.807], [2.059, 8.61, 8.71], [6.507, 7.016, 10.171], [5.366, 3.629, 8.524], [9.198, 6.653, 9.808], [2.837, 3.448, 9.083], [5.195, 7.628, 9.446], [8.251, 4.642, 6.242], [4.536, 5.069, 10.647], [8.198, 6.744, 12.217], [5.336, 4.148, 12.95], [6.03, 10.327, 8.647], [4.247, 4.987, 6.479], [6.468, 0.318, 10.098], [10.263, 1.562, 8.73], [2.416, 8.47, 10.282], [8.074, 7.434, 7.651], [4.642, 2.486, 6.225], [9.298, 1.867, 5.958], [9.106, 3.44, 5.52], [0.318, 0.47, 12.667], [2.879, 0.58, 6.132], [7.18, 10.026, 11.316], [1.643, 5.935, 12.0], [4.71, 0.629, 8.106], [7.489, 8.835, 5.537], [3.214, 2.565, 13.429], [4.408, 0.924, 6.516], [8.217, 8.931, 10.741], [0.842, 0.572, 11.155], [7.22, 0.104, 7.593], [4.619, 5.486, 12.219], [5.75, 8.758, 8.41], [9.016, 5.047, 7.632], [2.831, 7.26, 6.576], [1.62, 2.011, 11.039], [1.887, 9.859, 10.919], [1.318, 0.357, 6.512], [1.547, 7.996, 7.303], [1.523, 3.328, 10.07], [1.682, 7.218, 11.016], [1.356, 4.598, 11.066], [7.268, 7.373, 6.217], [4.265, 6.544, 6.899], [5.966, 9.29, 12.083], [5.257, 3.793, 6.911], [1.049, 0.831, 8.049], [5.47, 8.315, 13.269], [5.643, 7.14, 6.257], [7.098, 10.354, 5.982], [4.533, 2.574, 10.961], [4.035, 8.249, 10.43], [0.276, 7.023, 7.585], [7.207, 1.32, 13.56], [4.058, 8.724, 13.821], [0.207, 3.078, 9.179], [8.124, 0.929, 5.32], [8.025, 7.303, 10.749], [9.236, 9.764, 19.965], [0.369, 1.73, 23.249], [0.369, 6.985, 23.248], [5.622, 2.884, 23.671], [0.318, 4.419, 18.037], [3.627, 5.931, 19.534], [9.123, 8.135, 23.672], [9.12, 9.57, 22.144], [0.434, 0.329, 19.565], [9.285, 7.049, 19.849], [2.114, 8.133, 23.674], [7.369, 6.987, 23.253], [7.369, 0.481, 21.663], [3.868, 0.481, 21.661], [2.119, 4.32, 22.151], [5.62, 8.135, 23.68], [9.12, 5.693, 23.621], [1.869, 7.604, 16.228], [5.618, 5.074, 19.596], [4.156, 7.704, 18.825], [5.683, 8.463, 17.597], [2.439, 8.565, 17.986], [5.621, 4.756, 17.299], [7.055, 7.651, 18.934], [7.373, 3.207, 21.856], [3.869, 5.732, 21.666], [0.372, 5.724, 21.668], [7.748, 4.844, 17.737], [0.371, 3.198, 21.859], [3.869, 6.983, 23.252], [5.616, 0.443, 23.618], [2.118, 9.568, 22.143], [2.094, 4.576, 20.032], [0.369, 8.448, 21.849], [2.122, 5.691, 23.622], [5.621, 4.324, 22.147], [1.29, 8.297, 13.909], [3.656, 0.762, 19.408], [7.654, 9.108, 16.924], [5.619, 9.572, 22.148], [9.123, 4.322, 22.15], [7.59, 5.811, 19.603], [5.148, 10.121, 18.796], [3.549, 4.857, 17.833], [2.119, 3.273, 18.192], [3.983, 8.954, 16.48], [2.117, 2.88, 23.679], [2.465, 0.163, 17.738], [3.87, 3.206, 21.862], [9.105, 4.539, 20.103], [5.606, 6.573, 16.802], [0.294, 6.845, 15.094], [3.103, 5.687, 12.707], [9.118, 0.44, 23.616], [3.87, 8.455, 21.863], [0.369, 0.474, 21.664], [5.683, 3.576, 15.724], [10.229, 1.422, 18.085], [7.368, 5.734, 21.668], [1.662, 2.426, 16.384], [8.979, 8.438, 18.401], [9.12, 2.883, 23.676], [5.617, 5.693, 23.621], [2.02, 10.392, 15.033], [7.37, 1.737, 23.246], [0.294, 5.723, 19.578], [7.368, 8.455, 21.862], [2.118, 0.438, 23.615], [3.868, 1.733, 23.247], [0.756, 0.616, 16.619], [2.183, 9.706, 20.001], [1.851, 1.906, 19.678], [4.28, 1.239, 15.743], [2.804, 8.701, 15.031], [9.782, 6.811, 17.3], [0.689, 3.194, 13.799], [9.111, 7.873, 14.713], [7.211, 0.358, 14.834], [8.181, 9.428, 15.252], [9.432, 5.058, 17.037], [6.673, 4.021, 14.34], [7.828, 6.908, 13.896], [7.446, 5.468, 14.672], [5.606, 1.557, 13.198], [1.804, 7.001, 19.175], [9.885, 10.313, 15.226], [0.356, 9.348, 17.924], [0.635, 9.904, 13.987], [6.729, 8.277, 14.318], [4.023, 2.354, 18.279], [10.177, 4.955, 15.47]]}, "structure_after_r2SCAN": {"cell_angstrom": [10.5, 10.5, 29.0], "elements": "O O O O O O Si O O O O Si O Si O O O O O O Si Si O O O Si O O Si Si O O Si O O O Si Si O O O Si O Si O Si O O O O O Si Si Si O O Si Si O Si O Si O Si O O O Si O O O Si O Hf Hf O O Hf O Hf Hf O O Hf O O Hf O O O O O Hf Hf Hf O O O O O O Hf O Hf O O O Hf O Hf O Hf Hf Hf O O Hf O O O O O O Hf O O O O O O O O Hf O O O Hf Hf O O Hf Hf O O Ba Al O Ba O O Al Al Al Al O O O O O Al O O O", "tags": "0111001010010010101010111001010000101100101101000110011100100100110111011222112211222222211111112221222212221112211111212111122211211221212221111111111111111111111", "positions_angstrom": [[5.513, 0.102, 5.633], [10.076, 0.678, 10.092], [0.581, 5.791, 13.194], [5.424, 6.712, 12.692], [1.048, 9.253, 6.396], [4.401, 6.578, 8.521], [4.334, 3.661, 9.768], [0.268, 1.223, 5.592], [7.913, 0.525, 12.296], [9.171, 1.807, 7.578], [7.974, 6.078, 5.464], [4.533, 2.561, 12.578], [6.774, 4.021, 6.442], [9.333, 6.546, 8.205], [7.797, 2.717, 13.811], [2.059, 8.61, 8.71], [6.499, 6.989, 10.149], [5.366, 3.629, 8.524], [9.196, 6.631, 9.804], [2.837, 3.448, 9.083], [5.194, 7.627, 9.443], [8.251, 4.642, 6.242], [4.519, 5.042, 10.653], [8.16, 6.678, 12.192], [5.308, 4.093, 12.95], [6.03, 10.327, 8.647], [4.247, 4.987, 6.479], [6.472, 0.296, 10.104], [10.263, 1.562, 8.73], [2.418, 8.456, 10.279], [8.074, 7.434, 7.651], [4.642, 2.486, 6.225], [9.298, 1.867, 5.958], [9.106, 3.44, 5.52], [0.329, 0.414, 12.664], [2.879, 0.58, 6.132], [7.173, 9.985, 11.316], [1.622, 5.911, 11.988], [4.71, 0.629, 8.106], [7.489, 8.835, 5.537], [3.216, 2.482, 13.418], [4.408, 0.924, 6.516], [8.212, 8.893, 10.74], [0.845, 0.552, 11.15], [7.22, 0.104, 7.593], [4.588, 5.435, 12.228], [5.75, 8.758, 8.41], [9.016, 5.047, 7.632], [2.831, 7.26, 6.576], [1.609, 1.999, 11.036], [1.899, 9.85, 10.909], [1.318, 0.357, 6.512], [1.547, 7.996, 7.303], [1.523, 3.313, 10.061], [1.684, 7.204, 11.01], [1.364, 4.59, 11.033], [7.268, 7.373, 6.217], [4.265, 6.544, 6.899], [5.96, 9.239, 12.074], [5.257, 3.793, 6.911], [1.049, 0.831, 8.049], [5.443, 8.267, 13.254], [5.643, 7.14, 6.257], [7.098, 10.354, 5.982], [4.533, 2.539, 10.943], [4.035, 8.241, 10.428], [0.276, 7.023, 7.585], [7.193, 1.252, 13.562], [4.036, 8.692, 13.81], [0.204, 3.075, 9.173], [8.124, 0.929, 5.32], [8.011, 7.267, 10.737], [9.224, 9.512, 19.958], [0.346, 1.468, 23.244], [0.347, 6.723, 23.242], [5.599, 2.622, 23.666], [0.289, 4.277, 17.987], [3.607, 5.714, 19.52], [9.1, 7.873, 23.667], [9.097, 9.308, 22.138], [0.404, 0.105, 19.552], [9.294, 6.801, 19.723], [2.092, 7.871, 23.668], [7.346, 6.725, 23.247], [7.346, 0.219, 21.658], [3.846, 0.219, 21.656], [2.097, 4.057, 22.146], [5.597, 7.872, 23.675], [9.097, 5.431, 23.616], [1.847, 7.455, 16.19], [5.602, 4.884, 19.544], [4.132, 7.471, 18.79], [5.657, 8.281, 17.586], [2.416, 8.351, 17.971], [5.611, 4.621, 17.268], [7.041, 7.441, 18.898], [7.35, 2.945, 21.851], [3.847, 5.47, 21.66], [0.35, 5.462, 21.663], [7.75, 4.711, 17.701], [0.348, 2.936, 21.853], [3.846, 6.721, 23.247], [5.594, 0.181, 23.612], [2.096, 9.306, 22.137], [2.085, 4.336, 20.022], [0.346, 8.186, 21.844], [2.099, 5.429, 23.617], [5.598, 4.062, 22.141], [1.267, 8.201, 13.888], [3.618, 0.55, 19.415], [7.619, 8.974, 16.899], [5.596, 9.31, 22.143], [9.1, 4.06, 22.145], [7.58, 5.597, 19.589], [5.094, 9.877, 18.839], [3.54, 4.65, 17.821], [2.108, 3.06, 18.195], [3.963, 8.796, 16.47], [2.095, 2.618, 23.674], [2.42, -0.039, 17.754], [3.847, 2.944, 21.856], [9.082, 4.302, 20.099], [5.568, 6.417, 16.732], [0.239, 6.749, 15.067], [3.073, 5.644, 12.715], [9.096, 0.178, 23.611], [3.848, 8.193, 21.858], [0.346, 0.212, 21.659], [5.676, 3.444, 15.698], [10.218, 1.244, 18.1], [7.346, 5.471, 21.663], [1.656, 2.251, 16.38], [8.948, 8.244, 18.335], [9.097, 2.62, 23.671], [5.595, 5.43, 23.615], [1.991, 10.262, 15.037], [7.347, 1.475, 23.24], [0.293, 5.465, 19.599], [7.346, 8.193, 21.856], [2.095, 0.176, 23.609], [3.846, 1.471, 23.242], [0.73, 0.461, 16.614], [2.151, 9.467, 19.993], [1.832, 1.692, 19.697], [4.238, 1.113, 15.696], [2.772, 8.576, 15.012], [9.713, 6.72, 17.102], [0.687, 3.12, 13.775], [9.08, 7.811, 14.63], [7.182, 0.28, 14.828], [8.137, 9.331, 15.225], [9.419, 4.942, 16.966], [6.654, 3.944, 14.328], [7.784, 6.837, 13.865], [7.422, 5.395, 14.645], [5.606, 1.496, 13.164], [1.776, 6.76, 19.136], [9.851, 10.211, 15.204], [0.323, 9.164, 17.897], [0.61, 9.806, 13.964], [6.694, 8.209, 14.309], [3.979, 2.133, 18.275], [10.176, 4.824, 15.406]]}, "run_times": ["melt and quench of 2 cells with the learned potential PET-MAD, 64 runs (163 atoms): 2,420 to 5,878 s each on 4 vCPUs (AMD EPYC, Intel Xeon).", "r²SCAN relaxation, 127 runs (163 atoms): 106 to 1,000 s each on 16 vCPUs (AMD EPYC, Intel Xeon).", "HSE06 single point, 4 runs (163 atoms): 404 to 1,352 s each on 16 vCPUs (AMD EPYC, Intel Xeon)."]}